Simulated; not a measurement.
{"formula": "La3Cu2Ag2", "space_group": "C2/m", "property": "electric field gradients and quadrupole couplings", "method": {"name": "r²SCAN", "program": "dft", "known_error": "In our tests on 74 crystals, 83 quadrupole couplings of various elements lay typically 10% from the measured ones, and within 25% four times in five, though small ones can be far off."}, "notes": ["The gradients are for atoms at rest. Vzz is the tensor's principal value of largest size. A coupling is the size of eQVzz/h, for the isotope's tabulated quadrupole moment Q (Stone, IAEA, INDC(NDS)-0833, 2021). A site's number counts its element's sites in the structure's order."], "caution": "Some of these results are doubtful; see the notes after them.", "structure": {"cell": {"a": 11.099, "b": 4.175, "c": 8.111, "beta": 108.74}, "sites": [["La", "2a", 0, 0, 0], ["La", "4i", 0.1824, 0, 0.6646], ["Cu", "4i", 0.3058, 0, 0.0612], ["Ag", "4i", 0.4683, 0, 0.6648]], "relaxed_in": "r²SCAN", "starting_structure": "a calculated one from the Alexandria database"}, "values": {"sites": {"La1": {"Vzz_1e21_V_per_m2": 4.72, "asymmetry": 0.78, "isotope": "139La", "quadrupole_coupling_size_MHz": 23.5, "highest_NQR_line_MHz": 4.71}, "La2": {"Vzz_1e21_V_per_m2": 5.98, "asymmetry": 0.86, "isotope": "139La", "quadrupole_coupling_size_MHz": 29.8, "highest_NQR_line_MHz": 5.87}, "Cu": {"Vzz_1e21_V_per_m2": 6.12, "asymmetry": 0.19, "Vzz_axis": "at 87° to its shortest bond (to Cu)", "isotope": "63Cu", "quadrupole_coupling_size_MHz": 32.5, "highest_NQR_line_MHz": 16.4}, "Ag": {"Vzz_1e21_V_per_m2": -9.32, "asymmetry": 0.0}}}, "ground_state": {"method": "r²SCAN", "program": "dft", "energy_above_hull_meV_per_atom": 4, "magnetic_order": "none"}, "notes_on_the_results": {"notes": ["By Löwdin's projections, Cu's d orbitals hold 9.71 electrons, and dxy + dx²−y² − (dxz + dyz)/2 − dz² is +0.01, with z along the axis of Vzz. These counts move charge from anions to cations, so they compare only between sites with like neighbours, and to about 0.03 electron. A positive imbalance makes Vzz more positive, but uneven p orbitals, which aren't counted, often outweigh it.", "At La1, La2 and Ag, a coarser mesh of k-points may change the gradient by up to a quarter, or by 0.04 × 10²¹ V/m² where it is small.", "Where the asymmetry is near 1, Vzz's sign and axis say little."]}, "run_times": {"this_property": ["r²SCAN single point with electric field gradients, 2 runs (7 atoms): 21 s (1,152 k-points) and 36 s (2,304 k-points) on 16 vCPUs (AMD EPYC).", "r²SCAN single point (7 atoms, 576 k-points): 21 s on 16 vCPUs (AMD EPYC).", "Together these used 21 vCPU-minutes."]}}